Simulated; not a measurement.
{"formula": "ZrTiO4", "space_group": "P2/c", "property": "point defect", "of": {"defect": "Yb on Zr's site"}, "method": {"name": "r²SCAN supercell at one k-point, searched from several starting structures in PBEsol, corrected for its size, and set against HSE06's band edges", "program": "VASP 6.6.1, with our DFT code for the band edges and the permittivity, and pydefect 0.10.1 for the correction", "known_error": "Levels of a 4f shell weren't checked against measurement, but in r²SCAN Eu's lay 1.1 and 2.9 eV nearer the valence band, in two crystals, than an empirical model of spectra puts them; formation energies were 0.5 eV off for Schottky and Frenkel pairs, nearly all in halides, and a like calculation of neutral oxygen vacancies was 0.8 eV off."}, "notes": ["Charges from +4 to −2 were calculated, in a supercell of 96 atoms whose images lie 10.4 Å apart. There, at one mean-value k-point, away from Γ, VASP relaxed 26 defect structures with PBEsol, and then, with r²SCAN, the best at each charge that the defect held. A relaxation stops, often at its first step in the second functional, once it is predicted to gain under 4 meV more in the first or 8 meV in the second, and that gain is counted. One that runs out of steps may have up to 50 meV left. The size correction (after Kumagai and Oba) uses a static permittivity of 20 to 43 by axis.", "Each charge's spin was chosen at a k-point that splits degenerate levels, and in PBEsol unless another came close there, so a higher one may be the true one. Only the nearest neighbours are listed, so longer bonds may be left out.", "The remaining notes are on the crystal's structure and ground state.", "In a wide-gap oxide of Ti, V, Nb, Ta, Mo or W, the gap in r²SCAN is typically 0 to 15% below the measured edge of absorption, by our tests."], "caution": "Some of these results are doubtful; see the notes after them.", "structure": {"cell": {"a": 4.901, "b": 5.186, "c": 5.047, "beta": 97.34}, "sites": [["Zr", "2e", 0, 0.237, 0.25], ["Ti", "2f", 0.5, 0.6948, 0.25], ["O", "4g", 0.239, 0.0776, 0.5915], ["O", "4g", 0.2558, 0.4355, 0.9941]], "relaxed_in": "r²SCAN", "starting_structure": "a calculated one from the Alexandria database"}, "values": {"stable_charges": null, "transition_levels": null, "formation_energy_with_fermi_level_at_valence_band_top_eV": null, "formation_energy_with_fermi_level_in_mid_gap_eV": null}, "ground_state": {"method": "r²SCAN", "program": "our DFT code", "energy_above_hull_meV_per_atom": 5, "magnetic_order": "none"}, "notes_on_the_results": {"notes": ["The band edges are HSE06's, by our DFT code, 4.7 eV apart. Aligned by the mean electrostatic potential, HSE06's valence-band top lies 0.70 eV below r²SCAN's, and its conduction-band bottom 0.58 eV above r²SCAN's, whose gap is 3.46 eV with the supercell's settings. Unless it is said below, a deep level stays put while those edges move, so its depth changes by that edge's shift.", "The defect's levels aren't settled, since at a charge of +3 and 0 a run didn't finish or didn't settle.", "The study goes on without counting those runs of the defect, so none of the numbers below is settled. That leaves no calculated state at a charge of +3, though one there may be stable. It may lie far lower, so any formation energy below may be far too high, and any charge beyond those that were calculated is a guess. As the Fermi level rises through the gap, the defect's charge goes from +2 to +1, then −1, then −2. (+2/+1) lies 0.12 eV above the valence-band top and 4.62 eV below the conduction-band bottom. (+1/−1) lies 0.38 eV above the valence-band top and 4.37 eV below the conduction-band bottom. It takes more than one electron at once (negative U), and there the charge 0 lies 0.19 eV higher. (−1/−2) lies 3.91 eV above the valence-band top and 0.83 eV below the conduction-band bottom.", "At a charge of −2, it has 8 O at 2.28 to 2.47 Å, where Zr had 8 O at 2.12 to 2.36 Å. At a charge of −1, with one unpaired electron and 93% of the atoms' spin on one Yb, it has 8 O at 2.22 to 2.42 Å, where Zr had 8 O at 2.12 to 2.36 Å. At a charge of +1, with one unpaired electron and 93% of the atoms' spin on one Yb, it has 8 O at 2.17 to 2.34 Å, where Zr had 8 O at 2.12 to 2.36 Å, and two O have formed a bond of 1.51 Å. At a charge of +2, it has 8 O at 2.15 to 2.33 Å, where Zr had 8 O at 2.12 to 2.36 Å, and lies 0.3 Å off the site, and two O have formed a bond of 1.46 Å.", "Formation energy, not settled: 0.10 eV with the Fermi level in mid-gap (1.59 eV at the valence-band top and −3.11 eV at the conduction-band bottom), under the conditions of growth that favour the defect most, with chemical potentials, counted from the elements at 0 K, of −7.31 eV for Yb and −9.03 eV for Zr, in equilibrium with O₂ gas at 1000 K and 1 bar, solid TiO₂ from the Materials Project, solid ZrO₂ from the Materials Project and solid Yb₂Ti₂O₇ from the Materials Project. Where the energy is below zero, the defect would form until it had moved the Fermi level. These energies put the crystal 5 meV per atom above its competing phases of other formulas, which is within the functional's error, so it is taken as level with them, which narrows the chemical potentials' range or fixes them.", "At a charge of −2 the defect can capture a hole from the valence-band top, which frees 3.91 eV. Its luminescence isn't settled, since its levels aren't, so these numbers are only for information. The atoms then move, by 0.7 amu^½ Å in mass-weighted distance, and give 0.43 eV to phonons, so the emission peaks at 3.48 eV. Of that relaxation, 0.25 eV is the correction for the cell's size, mostly for the ions' polarisation beyond it. The motion and its forces are only those within the cell. By the forces that set off that motion, the phonons' mean energy is 76 meV, and so the Huang–Rhys factor is 5.7. That makes the band 0.43 eV wide at half its height in the cold, and 0.45 eV at 300 K. The two states' parabolas cross 7.0 eV up, which is the classical barrier to capture without light. Any error in HSE06's gap passes into these energies.", "At a charge of 0 and −2 at least one starting structure didn't settle, or rearranged the whole cell, and is left out. Where Yb has a partly filled d or f shell, its levels are less sure, since r²SCAN misplaces such a shell. At a charge of +2 a state with two unpaired electrons lay lowest in PBEsol, but had some of its charge in a band. So the one that was kept, with no unpaired electrons, may be an excited state, and that charge more stable than it seems. At a charge of +4 a state with four unpaired electrons lay lowest in PBEsol, but had some of its charge in a band. So the one that was kept, with no unpaired electrons, may be an excited state, and that charge more stable than it seems. Spin–orbit coupling is left out, though it is strong in the f shell of Yb. That near the valence-band top, and at so high a charge, (+2/+1) may not lie in the gap at all, given the error of the correction for the cell's size. (+1/−1) lies inside r²SCAN's own valence band, and is in the gap only if it really stays put while that edge moves to HSE06's."]}, "run_times": {"this_property": ["Our DFT code, r²SCAN single point (12 atoms, 90 k-points): 8 s on 4 vCPUs (AMD EPYC).", "Our DFT code, HSE06 single point with band energies (12 atoms, 40 k-points, bands at 6 k-points): 50 s on 16 vCPUs (AMD EPYC).", "Our DFT code, r²SCAN single point with band energies (12 atoms, 160 k-points, bands at 4 k-points): 12 s on 4 vCPUs (AMD EPYC).", "Our DFT code, r²SCAN DFPT Γ-point phonons, permittivity and Born charges with their ground state (12 atoms, 90 k-points, further k-points of its own for the field's response): 20 s on 16 vCPUs (AMD EPYC).", "pydefect, finite-size charge corrections, 28 runs: 2 to 4 s each on 4 vCPUs, summing to 73 s.", "Its runs, timed or not, include those on the perfect crystal, and any on an element, but not those behind its hull of competing phases."]}}